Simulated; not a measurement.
{"series": "the step X• + H₂ → X–H + H (X is the site's own atom), at the dangling bonds in a stack of SiO₂ on Si(111)", "what_changes": "the site", "about": "These values are gathered from the members' own records, and the series may have further members that aren't given here. A pair of members is compared in the methods that have both. The methods disagree on it if two put it in opposite orders, each by more than any stated margin, and it's otherwise too close to tell if one is within that margin. Signs are counted likewise. A percentage is null where the mean size is within the margin. Agreement between methods doesn't show that they're right.", "quantities": [{"quantity": "the barrier from the start, in eV", "methods_and_checks": ["Plane-wave PAW DFT, with waves that fade out about a cutoff of 510 eV and end at 561, the one k-point (¼, ¼, ¼) and 0.01 eV of Gaussian smearing. A learned potential proposed each route, and r²SCAN and HSE06 each relaxed its ends and its elastic band, unless a member's note says otherwise. The other hybrids are single points on HSE06's path, and the other functionals on r²SCAN's. Each member has its own lowest route, so the partner atoms can differ, as well as what the series changes. A route has a start and an end. Each is this route's own local minimum, with the reactants or the products side by side, and their lowest form can lie well under it. A site alone was relaxed once from the clean stack's structure, with no search for lower forms. Against 10 measured activation energies of H₂'s reaction with dangling bonds and of the H's loss, with zero-point terms, HSE06 was 0.35 eV off on average (16% of their size). That missed our marks, but beat predicting no change between like cases. The others' mean misses were: HISS 0.36 eV (17%), r²SCAN 0.39 eV (18%). At the Si and Ge of a channel, its barriers counted from H₂ in the gas were on average 0.33 eV too low (21%), and its energies to free an H atom 0.48 eV too high (18%). Some of the measured barriers count from H₂ dissolved in the oxide, which could move that first error by 0.1 eV (6%) either way. Those are all in Si, SiGe, SiC or SiO₂, and no other material's, passivant's or step's energy was checked."], "members": [{"member": "a dangling bond on Si, backed by three O, at H151, 4.8 Å into the amorphous SiO₂ from interface 2, Si(111) under SiO₂", "HSE06": 0.36, "HISS": 0.38, "LC-ωPBE": 0.43, "r²SCAN": 0.35, "r²SCAN+rVV10": 0.35, "RPBE": 0.43}, {"member": "a dangling bond on Si, backed by two O and one Si, at H147, 1.4 Å into the amorphous SiO₂ from interface 1, Si(111) under SiO₂", "note": "In HSE06 and r²SCAN the H that is given off ends bonded to Si123, and not as a free atom. In HSE06 and r²SCAN the program warned that an end may lie above its minimum, which would make the barrier from it too low. In HSE06 the path passes a well of at least 0.25 eV, so it is more than one step, and only one of its tops was climbed. In r²SCAN the path passes a well of at least 0.22 eV, so it is more than one step, and only one of its tops was climbed.", "HSE06": 0.54, "HISS": 0.64, "LC-ωPBE": 0.75, "r²SCAN": 0.52, "r²SCAN+rVV10": 0.54, "RPBE": 0.56}], "agreement": {"margin": 0.05, "all methods": {"on_each_member's_sign": {"agree": 2, "disagree": 0}, "on_each_pair's_order": {"agree": 1, "disagree": 0}}, "HISS against HSE06": {"on_each_member's_sign": {"agree": 2, "disagree": 0}, "on_each_pair's_order": {"agree": 1, "disagree": 0}, "mean_difference": 0.06, "mean_absolute_difference_as_percent_of_the_mean_size": 13.3, "mean_absolute_difference_in_changes_between_members_as_percent_of_their_mean_size": 44.4}, "LC-ωPBE against HSE06": {"on_each_member's_sign": {"agree": 2, "disagree": 0}, "on_each_pair's_order": {"agree": 1, "disagree": 0}, "mean_difference": 0.14, "mean_absolute_difference_as_percent_of_the_mean_size": 31.1, "mean_absolute_difference_in_changes_between_members_as_percent_of_their_mean_size": 77.8}, "r²SCAN against HSE06": {"on_each_member's_sign": {"agree": 2, "disagree": 0}, "on_each_pair's_order": {"agree": 1, "disagree": 0}, "mean_difference": -0.015, "mean_absolute_difference_as_percent_of_the_mean_size": 3.3, "mean_absolute_difference_in_changes_between_members_as_percent_of_their_mean_size": 5.6}, "r²SCAN+rVV10 against HSE06": {"on_each_member's_sign": {"agree": 2, "disagree": 0}, "on_each_pair's_order": {"agree": 1, "disagree": 0}, "mean_difference": -0.005, "mean_absolute_difference_as_percent_of_the_mean_size": 1.1, "mean_absolute_difference_in_changes_between_members_as_percent_of_their_mean_size": 5.6}, "RPBE against HSE06": {"on_each_member's_sign": {"agree": 2, "disagree": 0}, "on_each_pair's_order": {"agree": 1, "disagree": 0}, "mean_difference": 0.045, "mean_absolute_difference_as_percent_of_the_mean_size": 10.0, "mean_absolute_difference_in_changes_between_members_as_percent_of_their_mean_size": 27.8}}}, {"quantity": "the top's height over the separated reactants, with the site neutral, any molecule in the gas and any carrier at the band edge of Si, in eV", "methods_and_checks": ["Plane-wave PAW DFT, with waves that fade out about a cutoff of 510 eV and end at 561, the one k-point (¼, ¼, ¼) and 0.01 eV of Gaussian smearing. A learned potential proposed each route, and r²SCAN and HSE06 each relaxed its ends and its elastic band, unless a member's note says otherwise. The other hybrids are single points on HSE06's path, and the other functionals on r²SCAN's. Each member has its own lowest route, so the partner atoms can differ, as well as what the series changes. A route has a start and an end. Each is this route's own local minimum, with the reactants or the products side by side, and their lowest form can lie well under it. A site alone was relaxed once from the clean stack's structure, with no search for lower forms. Against 10 measured activation energies of H₂'s reaction with dangling bonds and of the H's loss, with zero-point terms, HSE06 was 0.35 eV off on average (16% of their size). That missed our marks, but beat predicting no change between like cases. The others' mean misses were: HISS 0.36 eV (17%), r²SCAN 0.39 eV (18%). At the Si and Ge of a channel, its barriers counted from H₂ in the gas were on average 0.33 eV too low (21%), and its energies to free an H atom 0.48 eV too high (18%). Some of the measured barriers count from H₂ dissolved in the oxide, which could move that first error by 0.1 eV (6%) either way. Those are all in Si, SiGe, SiC or SiO₂, and no other material's, passivant's or step's energy was checked."], "members": [{"member": "a dangling bond on Si, backed by three O, at H151, 4.8 Å into the amorphous SiO₂ from interface 2, Si(111) under SiO₂", "HSE06": 0.54, "HISS": 0.54, "LC-ωPBE": 0.62, "r²SCAN": 0.46, "r²SCAN+rVV10": 0.37, "RPBE": 0.81}, {"member": "a dangling bond on Si, backed by two O and one Si, at H147, 1.4 Å into the amorphous SiO₂ from interface 1, Si(111) under SiO₂", "note": "In HSE06 and r²SCAN the H that is given off ends bonded to Si123, and not as a free atom. In HSE06 and r²SCAN the program warned that an end may lie above its minimum, which would make the barrier from it too low. In HSE06 the path passes a well of at least 0.25 eV, so it is more than one step, and only one of its tops was climbed. In r²SCAN the path passes a well of at least 0.22 eV, so it is more than one step, and only one of its tops was climbed.", "HSE06": 0.66, "HISS": 0.74, "LC-ωPBE": 0.89, "r²SCAN": 0.58, "r²SCAN+rVV10": 0.5, "RPBE": 0.83}], "agreement": {"margin": 0.05, "all methods": {"on_each_member's_sign": {"agree": 2, "disagree": 0}, "on_each_pair's_order": {"agree": 0, "disagree": 0, "too_close_to_tell": 1}}, "HISS against HSE06": {"on_each_member's_sign": {"agree": 2, "disagree": 0}, "on_each_pair's_order": {"agree": 1, "disagree": 0}, "mean_difference": 0.04, "mean_absolute_difference_as_percent_of_the_mean_size": 6.7, "mean_absolute_difference_in_changes_between_members_as_percent_of_their_mean_size": 66.7}, "LC-ωPBE against HSE06": {"on_each_member's_sign": {"agree": 2, "disagree": 0}, "on_each_pair's_order": {"agree": 1, "disagree": 0}, "mean_difference": 0.155, "mean_absolute_difference_as_percent_of_the_mean_size": 25.8, "mean_absolute_difference_in_changes_between_members_as_percent_of_their_mean_size": 125.0}, "r²SCAN against HSE06": {"on_each_member's_sign": {"agree": 2, "disagree": 0}, "on_each_pair's_order": {"agree": 1, "disagree": 0}, "mean_difference": -0.08, "mean_absolute_difference_as_percent_of_the_mean_size": 13.3, "mean_absolute_difference_in_changes_between_members_as_percent_of_their_mean_size": 0.0}, "r²SCAN+rVV10 against HSE06": {"on_each_member's_sign": {"agree": 2, "disagree": 0}, "on_each_pair's_order": {"agree": 1, "disagree": 0}, "mean_difference": -0.165, "mean_absolute_difference_as_percent_of_the_mean_size": 27.5, "mean_absolute_difference_in_changes_between_members_as_percent_of_their_mean_size": 8.3}, "RPBE against HSE06": {"on_each_member's_sign": {"agree": 2, "disagree": 0}, "on_each_pair's_order": {"agree": 0, "disagree": 0, "too_close_to_tell": 1}, "mean_difference": 0.22, "mean_absolute_difference_as_percent_of_the_mean_size": 36.7, "mean_absolute_difference_in_changes_between_members_as_percent_of_their_mean_size": 83.3}}}, {"quantity": "the reaction energy between the separated reactants and products, in eV", "methods_and_checks": ["Plane-wave PAW DFT, with waves that fade out about a cutoff of 510 eV and end at 561, the one k-point (¼, ¼, ¼) and 0.01 eV of Gaussian smearing. A learned potential proposed each route, and r²SCAN and HSE06 each relaxed its ends and its elastic band, unless a member's note says otherwise. The other hybrids are single points on HSE06's path, and the other functionals on r²SCAN's. Each member has its own lowest route, so the partner atoms can differ, as well as what the series changes. A route has a start and an end. Each is this route's own local minimum, with the reactants or the products side by side, and their lowest form can lie well under it. A site alone was relaxed once from the clean stack's structure, with no search for lower forms. Against 10 measured activation energies of H₂'s reaction with dangling bonds and of the H's loss, with zero-point terms, HSE06 was 0.35 eV off on average (16% of their size). That missed our marks, but beat predicting no change between like cases. The others' mean misses were: HISS 0.36 eV (17%), r²SCAN 0.39 eV (18%). At the Si and Ge of a channel, its barriers counted from H₂ in the gas were on average 0.33 eV too low (21%), and its energies to free an H atom 0.48 eV too high (18%). Some of the measured barriers count from H₂ dissolved in the oxide, which could move that first error by 0.1 eV (6%) either way. Those are all in Si, SiGe, SiC or SiO₂, and no other material's, passivant's or step's energy was checked."], "members": [{"member": "a dangling bond on Si, backed by three O, at H151, 4.8 Å into the amorphous SiO₂ from interface 2, Si(111) under SiO₂", "HSE06": 0.26, "HISS": 0.19, "LC-ωPBE": 0.22, "r²SCAN": 0.38, "r²SCAN+rVV10": 0.36, "RPBE": 0.5}, {"member": "a dangling bond on Si, backed by two O and one Si, at H147, 1.4 Å into the amorphous SiO₂ from interface 1, Si(111) under SiO₂", "note": "In HSE06 and r²SCAN the H that is given off ends bonded to Si123, and not as a free atom. In HSE06 and r²SCAN the program warned that an end may lie above its minimum, which would make the barrier from it too low. In HSE06 the path passes a well of at least 0.25 eV, so it is more than one step, and only one of its tops was climbed. In r²SCAN the path passes a well of at least 0.22 eV, so it is more than one step, and only one of its tops was climbed.", "HSE06": 0.71, "HISS": 0.62, "LC-ωPBE": 0.61, "r²SCAN": 0.83, "r²SCAN+rVV10": 0.81, "RPBE": 0.95}], "agreement": {"margin": 0.05, "all methods": {"on_each_member's_sign": {"agree": 2, "disagree": 0}, "on_each_pair's_order": {"agree": 1, "disagree": 0}}, "HISS against HSE06": {"on_each_member's_sign": {"agree": 2, "disagree": 0}, "on_each_pair's_order": {"agree": 1, "disagree": 0}, "mean_difference": -0.08, "mean_absolute_difference_as_percent_of_the_mean_size": 16.5, "mean_absolute_difference_in_changes_between_members_as_percent_of_their_mean_size": 4.4}, "LC-ωPBE against HSE06": {"on_each_member's_sign": {"agree": 2, "disagree": 0}, "on_each_pair's_order": {"agree": 1, "disagree": 0}, "mean_difference": -0.07, "mean_absolute_difference_as_percent_of_the_mean_size": 14.4, "mean_absolute_difference_in_changes_between_members_as_percent_of_their_mean_size": 13.3}, "r²SCAN against HSE06": {"on_each_member's_sign": {"agree": 2, "disagree": 0}, "on_each_pair's_order": {"agree": 1, "disagree": 0}, "mean_difference": 0.12, "mean_absolute_difference_as_percent_of_the_mean_size": 24.7, "mean_absolute_difference_in_changes_between_members_as_percent_of_their_mean_size": 0.0}, "r²SCAN+rVV10 against HSE06": {"on_each_member's_sign": {"agree": 2, "disagree": 0}, "on_each_pair's_order": {"agree": 1, "disagree": 0}, "mean_difference": 0.1, "mean_absolute_difference_as_percent_of_the_mean_size": 20.6, "mean_absolute_difference_in_changes_between_members_as_percent_of_their_mean_size": 0.0}, "RPBE against HSE06": {"on_each_member's_sign": {"agree": 2, "disagree": 0}, "on_each_pair's_order": {"agree": 1, "disagree": 0}, "mean_difference": 0.24, "mean_absolute_difference_as_percent_of_the_mean_size": 49.5, "mean_absolute_difference_in_changes_between_members_as_percent_of_their_mean_size": 0.0}}}]}